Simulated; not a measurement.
{"formula": "CrMn2SnN", "space_group": "P4/mmm", "property": "magnetocrystalline anisotropy and orbital moments", "method": {"name": "r²SCAN with spin–orbit coupling, in the projected form, by second variation, summed by tetrahedra, without the spins' canting", "program": "dft", "known_error": "On 20 ferromagnetic metals in our tests, given their measured structures and orders, it had the measured easy direction for 16 and the anisotropy constant within a factor of two for 10, but another order can reverse its sign. r²SCAN has no unique form for spins that can tilt. On 60 random magnets with small cells, in the DFT code but with smearing, older PAW data and coarser k-meshes, the spin–orbit part in its multicollinear form, which we trust less, differed from the projected form's by a median of 21%, and had the other sign for 6."}, "notes": ["The anisotropy is for 0 K, and includes the dipolar energy. We haven't tested the orbital moments against measurements.", "The remaining notes are on the crystal's structure and ground state.", "r²SCAN can give a metal moments that are too large, or that the real one lacks, and can choose the wrong order.", "r²SCAN's large moments on Mn made several metals' volumes over 5% too large in our tests."], "caution": "The crystal's structure or ground state is in some doubt; see the notes after the results.", "values": {"anisotropy_constant_MJ_per_m3": -0.58, "anisotropy_energy_meV_per_magnetic_atom": -0.083, "easy_plane_at_right_angles_to": "c", "direction_is_clear_of_the_k_point_error": true, "orbital_moments_μB": {"spins along c": {"Cr": 0.003, "Mn": 0.006}, "spins along a": {"Cr": -0.015, "Mn": 0.017}}}, "structure": {"cell": {"a": 4.098, "c": 4.136}, "sites": [["Cr", "1a", 0, 0, 0], ["Mn", "2e", 0, 0.5, 0.5], ["Sn", "1c", 0.5, 0.5, 0], ["N", "1b", 0, 0, 0.5]], "relaxed_in": "r²SCAN", "starting_structure": "a calculated one from the Alexandria database"}, "ground_state": {"method": "r²SCAN", "program": "dft", "energy_above_hull_meV_per_atom": 52, "magnetic_order": "antiferromagnetic"}, "notes_on_the_results": {"notes": ["In the calculated order, spins are opposed in all of the Mn–Mn pairs at 2.90 Å and in half of the Cr–Mn pairs at 2.91 Å. The real crystal's pattern can be another.", "Spin–orbit coupling is added to the collinear state by second variation. In r²SCAN the spin moments within atomic spheres are Cr ±2.64, Mn ±3.35, Sn ±0.03 μB. The magnetic atoms are taken to be those of Cr and Mn.", "The spins lie in the plane at right angles to c. Along c they cost 0.083 meV per magnetic atom more, so K = −0.58 MJ/m³, to within about 0.06 from the k-points and how they are summed.", "In meV per magnetic atom, the energy along a less that along c is made of −0.103 from spin–orbit coupling in second variation with smearing, −0.001 from removing the smearing and +0.021 from the dipolar fields between the atoms (without a sample's shape). Half the change in each element's spin–orbit energy is Cr −0.065, Mn +0.014, Sn −0.056, N +0.001. That splits what two elements cause together equally between them, and would add up to the first part if second order were exact.", "Orbital moments are means over a site's atoms, projected on orthogonalised (Löwdin) atomic orbitals, in second variation, and positive where parallel to the atom's spin.", "The dipolar part is summed over the spin density of the run without spin–orbit coupling. It leaves out each atom's field on itself, taking an atom to be all the points that lie nearest to it. With touching spheres as the atoms, it would be +0.018 meV per magnetic atom, in place of +0.021.", "In its projected form, r²SCAN sees the spin density only along the direction that is being tested, so a tilt of the spins away from that direction has no exchange field. Symmetry lets the spins cant when they lie along some of these directions. The projected form leaves out the energy of that canting, which can exceed the whole anisotropy, and reverse its sign.", "The finest k-mesh has 3,240 points. The directions' energies are summed on it by tetrahedra, which have no smearing but converge more slowly with the k-mesh. The density, the spin and orbital moments and the elements' shares have a Gaussian smearing of 0.1 eV. The PAW data and the cutoff, of 561 eV, are the defaults of the DFT code.", "The remaining notes are on the crystal's structure and ground state.", "In its magnetic order, a distortion shifts atoms by up to 0.07 Å, which is averaged out in the structure that is given."]}, "run_times": {"this_property": ["r²SCAN single point (10 atoms, 405 k-points, spin-polarised): 47 s on 4 vCPUs (Intel Xeon).", "NumPy and SciPy, dipolar sum over the spin density: 8 s on 4 vCPUs (Intel Xeon).", "r²SCAN single point with force-theorem magnetic anisotropy, continued from the converged state (10 atoms, 405 k-points, 3,240-point k-mesh for the non-self-consistent bands, spin-polarised): 13 min on 4 vCPUs (Intel Xeon).", "Together these used 56 vCPU-minutes."]}}